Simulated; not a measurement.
{"formula": "Fr2EuAgF6", "space_group": "Fm-3m", "property": "band gap", "method": {"name": "HSE06, without phonons or spin–orbit coupling", "program": "dft", "known_error": "We have no test on trivalent europium, whose empty 4f level may set the gap, and in our tests on three chalcogenides of divalent europium, whose gaps start from 4f levels, HSE06 was 1 to 1.5 eV narrower than the measured gap."}, "notes": ["Whether the gap is direct is judged in the zone of the magnetic cell, which is twice as large as the crystal's primitive cell and folds its bands.", "Spin–orbit coupling, which is left out, splits a partly filled f shell, and may change this gap markedly.", "The remaining notes are on the crystal's structure and ground state.", "Nearly all the compounds of Fr from which the hull is built are copies of like elements' compounds, so a missing competing phase is likelier than usual.", "r²SCAN puts Eu's filled 4f levels too high, which narrows the gap of a compound of divalent Eu or closes it, and its volume can be 5% too small. It also binds trivalent Eu too weakly, by about 0.6 eV for each Eu atom beyond its usual error, in our test against measurement.", "r²SCAN can choose the wrong magnetic order, or give one to a crystal that really has none."], "caution": "The crystal's structure or ground state is in some doubt; see the notes after the results.", "structure": {"cell": {"a": 9.35}, "sites": [["Fr", "8c", 0.25, 0.25, 0.25], ["Ag", "4a", 0, 0, 0], ["Eu", "4b", 0.5, 0.5, 0.5], ["F", "24e", 0.2608, 0, 0]], "relaxed_in": "r²SCAN", "starting_structure": "a guess, made by putting other elements into another crystal's structure, with its cell estimated from like compounds, by learned potentials and a fit to DFT's volumes"}, "values": {"band_gap_eV": 2.84, "gap_type": "direct", "least_direct_gap_eV": 2.84, "band_gap_with_spin_orbit_eV": null}, "ground_state": {"method": "r²SCAN", "program": "dft", "energy_above_hull_meV_per_atom": 0, "band_gap_eV": 0.34, "band_gap_with_spin_orbit_eV": 0.33, "magnetic_order": "antiferromagnetic", "kind_of_order_is_decided_in_this_method": false}, "notes_on_the_results": {"notes": ["HSE06 with spin–orbit coupling isn't set up here for magnets. The change that the coupling makes in r²SCAN would leave a gap of 2.83 eV, but what it does to this partly filled shell there needn't hold in HSE06.", "The remaining notes are on the crystal's structure and ground state.", "Its Eu has a moment of about 6 μB, which marks it as trivalent, or nearly so. The real trivalent ion has no moment in its ground state, since its orbital moment, which is left out here, cancels its spin. r²SCAN also puts its one empty majority-spin 4f level at or just above the Fermi level, which closes any real gap or makes it far too narrow.", "The magnetic order is undecided, since the lowest states are too close to rank with confidence.", "A distortion to a lower symmetry strains the crystal by up to 0.4% and shifts atoms by up to 0.03 Å, which is averaged out in the structure that is given."]}, "run_times": {"this_property": ["HSE06 single point with band energies (20 atoms, 8 k-points, bands at 5 k-points, spin-polarised): 66 s on 32 vCPUs (Intel Xeon)."]}}